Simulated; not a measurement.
{"series": "the step Si–Si + H₂O → Si–OH + H–Si, at the O vacancy of amorphous SiO₂ in a stack of orthorhombic Hf₀.₅Zr₀.₅O₂(100) on amorphous SiO₂, by its depth at interface 1, orthorhombic Hf₀.₅Zr₀.₅O₂(100) under amorphous SiO₂", "what_changes": "its depth, and with it the local bonds and strain, which differ from site to site", "about": "These values are gathered from the members' own records, and the series may have further members that aren't given here. A pair of members is compared in the methods that have both. The methods disagree on it if two put it in opposite orders, each by more than any stated margin, and it's otherwise too close to tell if one is within that margin. Signs are counted likewise. A percentage is null where the mean size is within the margin. Agreement between methods doesn't show that they're right.", "quantities": [{"quantity": "the barrier from the start, in eV", "methods_and_checks": ["Plane-wave PAW DFT, with waves that fade out about a cutoff of 510 eV and end at 561, the one k-point (¼, ¼, ¼) and 0.01 eV of Gaussian smearing. A learned potential proposed each route, and r²SCAN and HSE06 each relaxed its ends and its elastic band, unless a member's note says otherwise. The other hybrids are single points on HSE06's path, and the other functionals on r²SCAN's. Each member has its own lowest route, so the partner atoms can differ, as well as what the series changes. A route has a start and an end. Each is this route's own local minimum, with the reactants or the products side by side, and their lowest form can lie well under it. A site alone was relaxed once from the clean stack's structure, with no search for lower forms. Against 10 measured activation energies of H₂'s reaction with dangling bonds and of the H's loss, with zero-point terms, HSE06 was 0.35 eV off on average (16% of their size). That missed our marks, but beat predicting no change between like cases. The others' mean misses were: HISS 0.36 eV (17%), r²SCAN 0.39 eV (18%). At the Si and Ge of a channel, its barriers counted from H₂ in the gas were on average 0.33 eV too low (21%), and its energies to free an H atom 0.48 eV too high (18%). Some of the measured barriers count from H₂ dissolved in the oxide, which could move that first error by 0.1 eV (6%) either way. Those are all in Si, SiGe, SiC or SiO₂, and no other material's, passivant's or step's energy was checked."], "members": [{"member": "at a depth of 1.8 Å (O254, which was bonded to four O)", "note": "In r²SCAN the step between the relaxed ends differs from its name, as Si169–H264 also forms. The two paths differ in whether Si169–H264 changes, so some of the functionals' spread may come from that.", "HSE06": 2.22, "HISS": 2.31, "r²SCAN": 2.13, "r²SCAN+rVV10": 2.16, "RPBE": 2.22}, {"member": "at a depth of 5.0 Å (O149, which was bonded to four O)", "note": "The two functionals' paths differ, so only the values on HSE06's are given here. In HSE06 and r²SCAN an atom over 5 Å away moves by over 0.4 Å between the ends, so the energies may include a change in the stack itself. In r²SCAN another route's end, with the products placed otherwise, lies 0.10 eV under this one's, so the barrier from there is that much higher. HSE06's start relaxed to another structure than r²SCAN's, with an atom over 0.7 Å away, so their reaction energies and the barriers from there can't be compared.", "HSE06": 1.4, "HISS": 1.57}], "agreement": {"margin": 0.05, "all methods": {"on_each_member's_sign": {"agree": 2, "disagree": 0}, "on_each_pair's_order": {"agree": 1, "disagree": 0}}, "HISS against HSE06": {"on_each_member's_sign": {"agree": 2, "disagree": 0}, "on_each_pair's_order": {"agree": 1, "disagree": 0}, "mean_difference": 0.13, "mean_absolute_difference_as_percent_of_the_mean_size": 7.2, "mean_absolute_difference_in_changes_between_members_as_percent_of_their_mean_size": 9.8}}}, {"quantity": "the reverse barrier, in eV", "methods_and_checks": ["Plane-wave PAW DFT, with waves that fade out about a cutoff of 510 eV and end at 561, the one k-point (¼, ¼, ¼) and 0.01 eV of Gaussian smearing. A learned potential proposed each route, and r²SCAN and HSE06 each relaxed its ends and its elastic band, unless a member's note says otherwise. The other hybrids are single points on HSE06's path, and the other functionals on r²SCAN's. Each member has its own lowest route, so the partner atoms can differ, as well as what the series changes. A route has a start and an end. Each is this route's own local minimum, with the reactants or the products side by side, and their lowest form can lie well under it. A site alone was relaxed once from the clean stack's structure, with no search for lower forms. Against 10 measured activation energies of H₂'s reaction with dangling bonds and of the H's loss, with zero-point terms, HSE06 was 0.35 eV off on average (16% of their size). That missed our marks, but beat predicting no change between like cases. The others' mean misses were: HISS 0.36 eV (17%), r²SCAN 0.39 eV (18%). At the Si and Ge of a channel, its barriers counted from H₂ in the gas were on average 0.33 eV too low (21%), and its energies to free an H atom 0.48 eV too high (18%). Some of the measured barriers count from H₂ dissolved in the oxide, which could move that first error by 0.1 eV (6%) either way. Those are all in Si, SiGe, SiC or SiO₂, and no other material's, passivant's or step's energy was checked."], "members": [{"member": "at a depth of 1.8 Å (O254, which was bonded to four O)", "note": "In r²SCAN the step between the relaxed ends differs from its name, as Si169–H264 also forms. The two paths differ in whether Si169–H264 changes, so some of the functionals' spread may come from that.", "HSE06": 1.88, "HISS": 2.06, "r²SCAN": 1.81, "r²SCAN+rVV10": 1.79, "RPBE": 1.45}, {"member": "at a depth of 5.0 Å (O149, which was bonded to four O)", "note": "In HSE06 and r²SCAN an atom over 5 Å away moves by over 0.4 Å between the ends, so the energies may include a change in the stack itself. In r²SCAN another route's end, with the products placed otherwise, lies 0.10 eV under this one's, so the barrier from there is that much higher. HSE06's start relaxed to another structure than r²SCAN's, with an atom over 0.7 Å away, so their reaction energies and the barriers from there can't be compared.", "HSE06": 2.41, "HISS": 2.67, "r²SCAN": 2.55, "r²SCAN+rVV10": 2.52, "RPBE": 2.3}], "agreement": {"margin": 0.05, "all methods": {"on_each_member's_sign": {"agree": 2, "disagree": 0}, "on_each_pair's_order": {"agree": 1, "disagree": 0}}, "HISS against HSE06": {"on_each_member's_sign": {"agree": 2, "disagree": 0}, "on_each_pair's_order": {"agree": 1, "disagree": 0}, "mean_difference": 0.22, "mean_absolute_difference_as_percent_of_the_mean_size": 10.3, "mean_absolute_difference_in_changes_between_members_as_percent_of_their_mean_size": 15.1}, "r²SCAN against HSE06": {"on_each_member's_sign": {"agree": 2, "disagree": 0}, "on_each_pair's_order": {"agree": 1, "disagree": 0}, "mean_difference": 0.035, "mean_absolute_difference_as_percent_of_the_mean_size": 4.9, "mean_absolute_difference_in_changes_between_members_as_percent_of_their_mean_size": 39.6}, "r²SCAN+rVV10 against HSE06": {"on_each_member's_sign": {"agree": 2, "disagree": 0}, "on_each_pair's_order": {"agree": 1, "disagree": 0}, "mean_difference": 0.01, "mean_absolute_difference_as_percent_of_the_mean_size": 4.7, "mean_absolute_difference_in_changes_between_members_as_percent_of_their_mean_size": 37.7}, "RPBE against HSE06": {"on_each_member's_sign": {"agree": 2, "disagree": 0}, "on_each_pair's_order": {"agree": 1, "disagree": 0}, "mean_difference": -0.27, "mean_absolute_difference_as_percent_of_the_mean_size": 12.6, "mean_absolute_difference_in_changes_between_members_as_percent_of_their_mean_size": 60.4}}}, {"quantity": "the reaction energy, in eV", "methods_and_checks": ["Plane-wave PAW DFT, with waves that fade out about a cutoff of 510 eV and end at 561, the one k-point (¼, ¼, ¼) and 0.01 eV of Gaussian smearing. A learned potential proposed each route, and r²SCAN and HSE06 each relaxed its ends and its elastic band, unless a member's note says otherwise. The other hybrids are single points on HSE06's path, and the other functionals on r²SCAN's. Each member has its own lowest route, so the partner atoms can differ, as well as what the series changes. A route has a start and an end. Each is this route's own local minimum, with the reactants or the products side by side, and their lowest form can lie well under it. A site alone was relaxed once from the clean stack's structure, with no search for lower forms. Against 10 measured activation energies of H₂'s reaction with dangling bonds and of the H's loss, with zero-point terms, HSE06 was 0.35 eV off on average (16% of their size). That missed our marks, but beat predicting no change between like cases. The others' mean misses were: HISS 0.36 eV (17%), r²SCAN 0.39 eV (18%). At the Si and Ge of a channel, its barriers counted from H₂ in the gas were on average 0.33 eV too low (21%), and its energies to free an H atom 0.48 eV too high (18%). Some of the measured barriers count from H₂ dissolved in the oxide, which could move that first error by 0.1 eV (6%) either way. Those are all in Si, SiGe, SiC or SiO₂, and no other material's, passivant's or step's energy was checked."], "members": [{"member": "at a depth of 1.8 Å (O254, which was bonded to four O)", "note": "In r²SCAN the step between the relaxed ends differs from its name, as Si169–H264 also forms. The two paths differ in whether Si169–H264 changes, so some of the functionals' spread may come from that.", "HSE06": 0.34, "HISS": 0.25, "r²SCAN": 0.32, "r²SCAN+rVV10": 0.36, "RPBE": 0.77}, {"member": "at a depth of 5.0 Å (O149, which was bonded to four O)", "note": "The two functionals' paths differ, so only the values on HSE06's are given here. In HSE06 and r²SCAN an atom over 5 Å away moves by over 0.4 Å between the ends, so the energies may include a change in the stack itself. In r²SCAN another route's end, with the products placed otherwise, lies 0.10 eV under this one's, so the barrier from there is that much higher. HSE06's start relaxed to another structure than r²SCAN's, with an atom over 0.7 Å away, so their reaction energies and the barriers from there can't be compared.", "HSE06": -1.0, "HISS": -1.1}], "agreement": {"margin": 0.05, "all methods": {"on_each_member's_sign": {"agree": 2, "disagree": 0}, "on_each_pair's_order": {"agree": 1, "disagree": 0}}, "HISS against HSE06": {"on_each_member's_sign": {"agree": 2, "disagree": 0}, "on_each_pair's_order": {"agree": 1, "disagree": 0}, "mean_difference": -0.095, "mean_absolute_difference_as_percent_of_the_mean_size": 14.2, "mean_absolute_difference_in_changes_between_members_as_percent_of_their_mean_size": 0.7}}}, {"quantity": "the top's height over the separated reactants, with the site neutral, any molecule in the gas and any carrier at the band edge of orthorhombic Hf₀.₅Zr₀.₅O₂, in eV", "methods_and_checks": ["Plane-wave PAW DFT, with waves that fade out about a cutoff of 510 eV and end at 561, the one k-point (¼, ¼, ¼) and 0.01 eV of Gaussian smearing. A learned potential proposed each route, and r²SCAN and HSE06 each relaxed its ends and its elastic band, unless a member's note says otherwise. The other hybrids are single points on HSE06's path, and the other functionals on r²SCAN's. Each member has its own lowest route, so the partner atoms can differ, as well as what the series changes. A route has a start and an end. Each is this route's own local minimum, with the reactants or the products side by side, and their lowest form can lie well under it. A site alone was relaxed once from the clean stack's structure, with no search for lower forms. Against 10 measured activation energies of H₂'s reaction with dangling bonds and of the H's loss, with zero-point terms, HSE06 was 0.35 eV off on average (16% of their size). That missed our marks, but beat predicting no change between like cases. The others' mean misses were: HISS 0.36 eV (17%), r²SCAN 0.39 eV (18%). At the Si and Ge of a channel, its barriers counted from H₂ in the gas were on average 0.33 eV too low (21%), and its energies to free an H atom 0.48 eV too high (18%). Some of the measured barriers count from H₂ dissolved in the oxide, which could move that first error by 0.1 eV (6%) either way. Those are all in Si, SiGe, SiC or SiO₂, and no other material's, passivant's or step's energy was checked."], "members": [{"member": "at a depth of 1.8 Å (O254, which was bonded to four O)", "note": "In r²SCAN the step between the relaxed ends differs from its name, as Si169–H264 also forms. The two paths differ in whether Si169–H264 changes, so some of the functionals' spread may come from that.", "HSE06": 1.74, "HISS": 1.71, "r²SCAN": 1.38, "r²SCAN+rVV10": 1.14, "RPBE": 2.26}, {"member": "at a depth of 5.0 Å (O149, which was bonded to four O)", "note": "In HSE06 and r²SCAN an atom over 5 Å away moves by over 0.4 Å between the ends, so the energies may include a change in the stack itself. In r²SCAN another route's end, with the products placed otherwise, lies 0.10 eV under this one's, so the barrier from there is that much higher. HSE06's start relaxed to another structure than r²SCAN's, with an atom over 0.7 Å away, so their reaction energies and the barriers from there can't be compared.", "HSE06": 1.18, "HISS": 1.3, "r²SCAN": 0.89, "r²SCAN+rVV10": 0.66, "RPBE": 1.33}], "agreement": {"margin": 0.05, "all methods": {"on_each_member's_sign": {"agree": 2, "disagree": 0}, "on_each_pair's_order": {"agree": 1, "disagree": 0}}, "HISS against HSE06": {"on_each_member's_sign": {"agree": 2, "disagree": 0}, "on_each_pair's_order": {"agree": 1, "disagree": 0}, "mean_difference": 0.045, "mean_absolute_difference_as_percent_of_the_mean_size": 5.1, "mean_absolute_difference_in_changes_between_members_as_percent_of_their_mean_size": 26.8}, "r²SCAN against HSE06": {"on_each_member's_sign": {"agree": 2, "disagree": 0}, "on_each_pair's_order": {"agree": 1, "disagree": 0}, "mean_difference": -0.325, "mean_absolute_difference_as_percent_of_the_mean_size": 22.3, "mean_absolute_difference_in_changes_between_members_as_percent_of_their_mean_size": 12.5}, "r²SCAN+rVV10 against HSE06": {"on_each_member's_sign": {"agree": 2, "disagree": 0}, "on_each_pair's_order": {"agree": 1, "disagree": 0}, "mean_difference": -0.56, "mean_absolute_difference_as_percent_of_the_mean_size": 38.4, "mean_absolute_difference_in_changes_between_members_as_percent_of_their_mean_size": 14.3}, "RPBE against HSE06": {"on_each_member's_sign": {"agree": 2, "disagree": 0}, "on_each_pair's_order": {"agree": 1, "disagree": 0}, "mean_difference": 0.335, "mean_absolute_difference_as_percent_of_the_mean_size": 22.9, "mean_absolute_difference_in_changes_between_members_as_percent_of_their_mean_size": 66.1}}}]}